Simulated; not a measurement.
{"formula": "TeS", "space_group": "P2_12_12_1", "property": "infrared spectrum", "method": {"name": "r²SCAN+rVV10, from the harmonic vibrations at Γ and the Born charges, with the response to a field in r²SCAN", "program": "dft", "known_error": "In our tests of r²SCAN on 200 measured infrared and Raman lines of 41 crystals, half of the frequencies were within 1.6% and nine in ten within 7%, soft ones worst, but no intensity was compared with a measurement."}, "notes": ["By symmetry, the optical modes are 12A, seen in Raman spectra alone; and 11B1 + 11B2 + 11B3, seen in both Raman and infrared spectra.", "Only a few kinds of bond are examined in naming a mode's motion, so it may also stretch others.", "The lines are at their harmonic, transverse frequencies. Stability away from Γ wasn't calculated. Intensities are areas, averaged over directions and for a mole of the formula as it's written. A relative one has the largest as 100, and is null where symmetry forbids the line. Brackets give the direction of the field that is absorbed. Only the main shares of the kinetic energy are given.", "The values leave out spin–orbit coupling.", "The remaining notes are on the crystal's structure and ground state.", "Without spin–orbit coupling, a narrow gap in r²SCAN+rVV10 of a compound of Sb, Te, Hg or Tl can be too wide as well as too narrow."], "values": {"infrared_active_lines": 33, "strongest_line_cm-1": 226, "its_intensity_km_per_mol": 203, "total_intensity_km_per_mol": 384, "highest_polar_longitudinal_frequency_cm-1": 345, "lines": [{"frequency_cm-1": 27, "symmetry": "A", "relative_intensity": null, "raman_active": true, "kinetic_energy": "Te 79%, S 21%"}, {"frequency_cm-1": 34, "symmetry": "A", "relative_intensity": null, "raman_active": true, "kinetic_energy": "Te 84%, S 16%"}, {"frequency_cm-1": 36, "symmetry": "B2 (∥ b)", "relative_intensity": 0, "raman_active": true, "kinetic_energy": "Te 82%, S 18%"}, {"frequency_cm-1": 40, "symmetry": "B1 (∥ c)", "relative_intensity": 0, "raman_active": true, "kinetic_energy": "Te 83%, S 17%"}, {"frequency_cm-1": 42, "symmetry": "B3 (∥ a)", "relative_intensity": 2, "raman_active": true, "kinetic_energy": "Te 78%, S 22%"}, {"frequency_cm-1": 44, "symmetry": "B1 (∥ c)", "relative_intensity": 0, "raman_active": true, "kinetic_energy": "Te 84%, S 16%"}, {"frequency_cm-1": 47, "symmetry": "B2 (∥ b)", "relative_intensity": 0, "raman_active": true, "kinetic_energy": "Te 82%, S 18%"}, {"frequency_cm-1": 47, "symmetry": "B1 (∥ c)", "relative_intensity": 0, "raman_active": true, "kinetic_energy": "Te 63%, S 37%"}, {"frequency_cm-1": 55, "symmetry": "A", "relative_intensity": null, "raman_active": true, "kinetic_energy": "Te 79%, S 21%"}, {"frequency_cm-1": 60, "symmetry": "B3 (∥ a)", "relative_intensity": 7, "raman_active": true, "kinetic_energy": "Te 92%"}, {"frequency_cm-1": 66, "symmetry": "A", "relative_intensity": null, "raman_active": true, "kinetic_energy": "Te 79%, S 21%"}, {"frequency_cm-1": 68, "symmetry": "B2 (∥ b)", "relative_intensity": 0, "raman_active": true, "kinetic_energy": "Te 78%, S 22%"}, {"frequency_cm-1": 70, "symmetry": "B3 (∥ a)", "relative_intensity": 2, "raman_active": true, "kinetic_energy": "Te 96%"}, {"frequency_cm-1": 74, "symmetry": "A", "relative_intensity": null, "raman_active": true, "kinetic_energy": "Te 73%, S 27%"}, {"frequency_cm-1": 80, "symmetry": "B2 (∥ b)", "relative_intensity": 0, "raman_active": true, "kinetic_energy": "S 57%, Te 43%"}, {"frequency_cm-1": 83, "symmetry": "B3 (∥ a)", "relative_intensity": 0, "raman_active": true, "kinetic_energy": "S 61%, Te 39%"}, {"frequency_cm-1": 88, "symmetry": "B1 (∥ c)", "relative_intensity": 0, "raman_active": true, "kinetic_energy": "S 57%, Te 43%"}, {"frequency_cm-1": 101, "symmetry": "A", "relative_intensity": null, "raman_active": true, "kinetic_energy": "Te 73%, S 27%"}, {"frequency_cm-1": 110, "symmetry": "B1 (∥ c)", "relative_intensity": 0, "raman_active": true, "kinetic_energy": "Te 85%, S 15%"}, {"frequency_cm-1": 111, "symmetry": "B3 (∥ a)", "relative_intensity": 14, "raman_active": true, "kinetic_energy": "Te 77%, S 23%"}, {"frequency_cm-1": 113, "symmetry": "B2 (∥ b)", "relative_intensity": 0, "raman_active": true, "kinetic_energy": "Te 78%, S 22%"}, {"frequency_cm-1": 117, "symmetry": "B1 (∥ c)", "relative_intensity": 1, "raman_active": true, "kinetic_energy": "Te 86%"}, {"frequency_cm-1": 123, "symmetry": "A", "relative_intensity": null, "raman_active": true, "kinetic_energy": "S 62%, Te 38%"}, {"frequency_cm-1": 123, "symmetry": "B2 (∥ b)", "relative_intensity": 0, "raman_active": true, "kinetic_energy": "Te 76%, S 24%"}, {"frequency_cm-1": 127, "symmetry": "B3 (∥ a)", "relative_intensity": 4, "raman_active": true, "kinetic_energy": "Te 51%, S 49%"}, {"frequency_cm-1": 158, "symmetry": "A", "relative_intensity": null, "raman_active": true, "kinetic_energy": "S 66%, Te 34%"}, {"frequency_cm-1": 163, "symmetry": "B1 (∥ c)", "relative_intensity": 2, "raman_active": true, "kinetic_energy": "S 86%"}, {"frequency_cm-1": 164, "symmetry": "B3 (∥ a)", "relative_intensity": 1, "raman_active": true, "kinetic_energy": "S 68%, Te 32%"}, {"frequency_cm-1": 171, "symmetry": "B2 (∥ b)", "relative_intensity": 0, "raman_active": true, "kinetic_energy": "S 75%, Te 25%"}, {"frequency_cm-1": 222, "symmetry": "A", "relative_intensity": null, "raman_active": true, "kinetic_energy": "S 91%", "motion": "stretches Te–S"}, {"frequency_cm-1": 226, "symmetry": "B3 (∥ a)", "relative_intensity": 100, "raman_active": true, "kinetic_energy": "S 91%", "motion": "stretches Te–S"}, {"frequency_cm-1": 231, "symmetry": "B2 (∥ b)", "relative_intensity": 0, "raman_active": true, "kinetic_energy": "S 89%", "motion": "stretches Te–S"}, {"frequency_cm-1": 231, "symmetry": "B1 (∥ c)", "relative_intensity": 0, "raman_active": true, "kinetic_energy": "S 89%", "motion": "stretches Te–S"}, {"frequency_cm-1": 290, "symmetry": "A", "relative_intensity": null, "raman_active": true, "kinetic_energy": "S 81%, Te 19%", "motion": "stretches Te–S"}, {"frequency_cm-1": 290, "symmetry": "B1 (∥ c)", "relative_intensity": 1, "raman_active": true, "kinetic_energy": "S 80%, Te 20%", "motion": "stretches Te–S"}, {"frequency_cm-1": 293, "symmetry": "B3 (∥ a)", "relative_intensity": 2, "raman_active": true, "kinetic_energy": "S 82%, Te 18%", "motion": "stretches Te–S"}, {"frequency_cm-1": 294, "symmetry": "B2 (∥ b)", "relative_intensity": 3, "raman_active": true, "kinetic_energy": "S 81%, Te 19%", "motion": "stretches Te–S"}, {"frequency_cm-1": 298, "symmetry": "B1 (∥ c)", "relative_intensity": 19, "raman_active": true, "kinetic_energy": "S 85%", "motion": "stretches Te–S"}, {"frequency_cm-1": 301, "symmetry": "A", "relative_intensity": null, "raman_active": true, "kinetic_energy": "S 84%, Te 16%", "motion": "stretches Te–S"}, {"frequency_cm-1": 326, "symmetry": "B2 (∥ b)", "relative_intensity": 0, "raman_active": true, "kinetic_energy": "S 89%", "motion": "stretches Te–S"}, {"frequency_cm-1": 329, "symmetry": "B3 (∥ a)", "relative_intensity": 1, "raman_active": true, "kinetic_energy": "S 86%", "motion": "stretches Te–S"}, {"frequency_cm-1": 339, "symmetry": "B1 (∥ c)", "relative_intensity": 8, "raman_active": true, "kinetic_energy": "S 83%, Te 17%", "motion": "stretches Te–S"}, {"frequency_cm-1": 341, "symmetry": "B2 (∥ b)", "relative_intensity": 12, "raman_active": true, "kinetic_energy": "S 85%, Te 15%", "motion": "stretches Te–S"}, {"frequency_cm-1": 341, "symmetry": "A", "relative_intensity": null, "raman_active": true, "kinetic_energy": "S 84%, Te 16%", "motion": "stretches Te–S"}, {"frequency_cm-1": 344, "symmetry": "B3 (∥ a)", "relative_intensity": 4, "raman_active": true, "kinetic_energy": "S 85%", "motion": "stretches Te–S"}]}, "structure": {"cell": {"a": 6.625, "b": 7.472, "c": 10.434}, "sites": [["Te", "4a", 0.2208, 0.0375, 0.3925], ["Te", "4a", 0.2554, 0.3637, 0.6928], ["S", "4a", 0.0764, 0.5583, 0.552], ["S", "4a", 0.1279, 0.0796, 0.6133]], "relaxed_in": "r²SCAN+rVV10", "starting_structure": "a calculated one from the Alexandria database"}, "ground_state": {"method": "r²SCAN+rVV10", "program": "dft", "energy_above_hull_meV_per_atom": 95, "magnetic_order": "none"}, "notes_on_the_results": {"notes": ["The Born charges, as means over directions and each element's atoms, are 1.28 for Te and −1.28 for S. A line's dipole needn't follow from the mean Born charges, since their principal values run from −0.68 to 4.47 for Te and from −3.38 to −0.22 for S.", "The remaining notes are on the crystal's structure and ground state.", "Another structure of this formula, one built by analogy with a form of TeSe, in space group P1, lies 56 meV per atom below the crystal."]}, "run_times": {"this_property": ["r²SCAN+rVV10 finite-difference Γ-point phonons with their ground state (16 atoms, 48 k-points): 6.4 min on 16 vCPUs (Intel Xeon).", "r²SCAN DFPT permittivity and Born charges with their ground state (16 atoms, 48 k-points, further k-points of its own for the field's response): 51 s on 16 vCPUs (AMD EPYC).", "Together these used 1.9 vCPU-hours."]}}